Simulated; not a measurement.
{"formula": "SnN2F4", "space_group": "P-1", "property": "Mössbauer parameters", "of": {"nucleus": "119Sn"}, "method": {"name": "r²SCAN+rVV10", "program": "dft", "known_error": "In our tests its isomer shifts missed 27 measured ones by 0.12 mm/s on average, and its splittings were typically a quarter off, and too large for tin(II)."}, "notes": ["The parameters are for atoms at rest. Velocities are for the γ ray of 23.87 keV. The splitting has the sign of eQVzz, for the excited level's tabulated quadrupole moment Q of −132 mb (Stone, IAEA, INDC(NDS)-0833, 2021).", "The isomer shift is against CaSnO₃ or SnO₂, from the density at the nucleus by a straight line that is fitted to the measured shifts of 27 sites. How well it ranks similar crystals hasn't been tested.", "Spin–orbit coupling is left out, which can move the gradients at and beside Sn. In our tests it moved some heavy elements' by next to nothing, and Bi's in Bi₂Se₃ by over half.", "The remaining notes are on the crystal's structure and ground state.", "The gap of a halide in r²SCAN+rVV10 is typically 25 to 35% too narrow, by our tests."], "structure": {"cell": {"a": 3.299, "b": 4.39, "c": 7.619, "alpha": 82.94, "beta": 88.68, "gamma": 89.61}, "sites": [["Sn", "1a", 0, 0, 0], ["N", "2i", 0.449, 0.6195, 0.494], ["F", "2i", 0.0066, 0.3712, 0.8455], ["F", "2i", 0.4919, 0.1358, 0.1343]], "relaxed_in": "r²SCAN+rVV10", "starting_structure": "a calculated one from the Alexandria database"}, "values": {"sites": {"Sn": {"isomer_shift_mm_per_s": -0.06, "quadrupole_splitting_mm_per_s": 2.29, "Vzz_1e21_V_per_m2": -25.2, "asymmetry": 0.77, "Vzz_axis": "towards a neighbouring F"}}}, "ground_state": {"method": "r²SCAN+rVV10", "program": "dft", "energy_above_hull_meV_per_atom": 73, "magnetic_order": "none"}, "notes_on_the_results": {"notes": ["By Löwdin's projections, Sn's valence shell holds 0.74 s and 1.17 p electrons, of which the p orbital along the axis of Vzz holds 0.40 electrons, and the two across it 0.39 each on average. These counts move charge from anions to cations, so they compare only between sites with like neighbours, and to about 0.03 electron. In our tests an imbalance of under 0.2 electron followed the gradient poorly. In a few test crystals an s electron was worth about +3.6 mm/s of shift, and a p electron −0.4."]}, "run_times": {"this_property": ["r²SCAN+rVV10 single point with electric field gradients (7 atoms, 336 k-points): 6 s on 16 vCPUs (AMD EPYC).", "r²SCAN+rVV10 single point (7 atoms, 336 k-points): 8 s on 16 vCPUs (AMD EPYC).", "Together these used 3.7 vCPU-minutes."]}}